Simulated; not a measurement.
{"formula": "Cr2Pd6Au", "space_group": "Fmmm", "property": "magnetocrystalline anisotropy and orbital moments", "method": {"name": "r²SCAN with spin–orbit coupling, in the projected form, by second variation, summed by tetrahedra", "program": "dft", "known_error": "On 20 ferromagnetic metals in our tests, given their measured structures and orders, it had the measured easy direction for 16 and the anisotropy constant within a factor of two for 10, but another order can reverse its sign. r²SCAN has no unique form for spins that can tilt. On 60 random magnets with small cells, in the DFT code but with smearing, older PAW data and coarser k-meshes, the spin–orbit part in its multicollinear form, which we trust less, differed from the projected form's by a median of 21%, and had the other sign for 6. In the projected form, second variation came within 10% of self-consistent runs for 56 of the 58 of those that had both."}, "notes": ["In the calculated order, spins are opposed in all of the Cr–Cr pairs at 2.80 Å and in none at 3.97 Å. The real crystal's pattern can be another.", "With so heavy an element, second variation can be a third off a self-consistent result.", "The anisotropy is for 0 K, and includes the dipolar energy. We haven't tested the orbital moments against measurements.", "An element's sites are numbered as they come in the structure.", "The remaining notes are on the crystal's structure and ground state.", "r²SCAN puts the magnetic metals Cr, Fe and Co too low in energy beside many of their compounds, so one that has been made can seem unstable, most of all where that element is among its competing phases.", "r²SCAN can give a metal moments that are too large, or that the real one lacks, and can choose the wrong order."], "values": {"anisotropy_constant_MJ_per_m3": 1.22, "anisotropy_energy_meV_per_magnetic_atom": 0.51, "easy_axis": "b", "hard_axis": "a", "direction_is_clear_of_the_k_point_error": true, "orbital_moments_μB": {"spins along b": {"Cr": 0.007, "Pd2": 0.011, "Au": 0.005}, "spins along c": {"Cr": 0.027, "Pd2": 0.017, "Au": 0.003}}}, "structure": {"cell": {"a": 3.971, "b": 11.453, "c": 11.895}, "sites": [["Cr", "8i", 0, 0, 0.3332], ["Pd", "8h", 0, 0.3333, 0], ["Pd", "16m", 0, 0.1624, 0.1694], ["Au", "4a", 0, 0, 0]], "relaxed_in": "r²SCAN", "starting_structure": "a calculated one from the Alexandria database"}, "ground_state": {"method": "r²SCAN", "program": "dft", "energy_above_hull_meV_per_atom": 19, "magnetic_order": "antiferromagnetic"}, "notes_on_the_results": {"notes": ["Spin–orbit coupling is added to the collinear state by second variation. In r²SCAN the spin moments within atomic spheres are Cr ±3.27, Pd2 ±0.03, Au ±0.04 μB.", "The easiest direction is b. Spins along c cost 0.51 meV per magnetic atom more, and along a, the hardest, 1.02. The barrier between the first two is K = 1.22 MJ/m³, to within about 0.13 from the k-points and how they are summed.", "In meV per magnetic atom, the energy along c less that along b is made of +0.375 from spin–orbit coupling in second variation with smearing, +0.112 from removing the smearing and +0.028 from the dipolar fields between the atoms (without a sample's shape). Half the change in each element's spin–orbit energy is Cr +0.220, Pd +0.042, Au +0.094. That splits what two elements cause together equally between them, and would add up to the first part if second order were exact.", "Orbital moments are means over a site's atoms, projected on orthogonalised (Löwdin) atomic orbitals, in second variation, and positive where parallel to the atom's spin.", "The dipolar part is summed over the spin density of the run without spin–orbit coupling. It leaves out each atom's field on itself, taking an atom to be all the points that lie nearest to it.", "In its projected form, r²SCAN sees the spin density only along the direction that is being tested, so a tilt of the spins away from that direction has no exchange field.", "The finest k-mesh has 5,832 points. The directions' energies are summed on it by tetrahedra, which have no smearing but converge more slowly with the k-mesh. The density, the spin and orbital moments and the elements' shares have a Gaussian smearing of 0.1 eV. The PAW data and the cutoff, of 528 eV, are the defaults of the DFT code."]}, "run_times": {"this_property": ["r²SCAN single point (18 atoms, 216 k-points, spin-polarised): 15 s on 16 vCPUs (Intel Xeon).", "NumPy and SciPy, dipolar sum over the spin density: 4 s on 16 vCPUs (Intel Xeon).", "r²SCAN single point with force-theorem magnetic anisotropy, continued from the converged state, 2 runs (18 atoms, 216 k-points, spin-polarised): 5.0 min (1,728-point k-mesh for the non-self-consistent bands) and 16 min (5,832-point k-mesh for the non-self-consistent bands) on 16 vCPUs (Intel Xeon).", "Together these used 5.6 vCPU-hours."]}}